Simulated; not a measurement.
{"formula": "K2ZnCoF6", "space_group": "Fm-3m", "property": "magnetic ordering temperature, exchange couplings and magnons", "method": {"name": "r²SCAN+U (U = 2.3 eV on Co) fit to collinear orders' energies, with a classical Monte Carlo", "program": "The DFT code and UppASD 6.0.2", "known_error": "On oxides and fluorides with a U it was mostly too low, and came within a quarter of the measured ordering temperature for 7 of 9 in our first test but only 1 of 11 in a second, where it gave 0.1 to 2 times the measured one, and it was far too high for a ferromagnetic iodide."}, "notes": ["These values belong to the calculated collinear order, which may well not be the real one, and another order would have others.", "The couplings are from the energies of collinear orders, with the relaxed crystal held. 13 runs were made, in cells of up to 40 atoms. The k-meshes have 16 to 36 points.", "The Curie–Weiss temperature is much rougher than an ordering temperature, and can have the wrong sign where couplings compete.", "A coupling's neighbours are the number of such pairs that an atom of its first site has, on average.", "With the same couplings, quantum spins S would have mean-field and Curie–Weiss temperatures (S + 1)/S times as large as these classical ones.", "With a U the couplings and magnons may still be too strong. Classical spins order too low, which can hide that in the temperature.", "The remaining notes are on the crystal's structure and ground state.", "In our tests on five chlorides and bromides, the gap in r²SCAN with a U was up to 1.5 eV too narrow. We have tested no fluoride, whose gap may be several eV too narrow.", "r²SCAN+U can choose the wrong magnetic order, or give one to a crystal that really has none."], "caution": "Some of these results are doubtful; see the notes after them.", "structure": {"cell": {"a": 8.114}, "sites": [["K", "8c", 0.25, 0.25, 0.25], ["Zn", "4a", 0, 0, 0], ["Co", "4b", 0.5, 0.5, 0.5], ["F", "24e", 0.2491, 0, 0]], "relaxed_in": "r²SCAN+U (U = 2.3 eV on Co)", "starting_structure": "a calculated one from the Alexandria database"}, "values": {"neel_temperature_K": 2.2, "mean_field_temperature_K": 5.6, "curie_weiss_temperature_K": -16, "model_keeps_the_order": null, "magnon_bandwidth_meV": null, "mean_spins_with_what_they_induce_μB": {"Co": 3.0}, "chief_couplings": [{"pair": "Co–Co", "distance_Å": 5.74, "neighbours": 12, "spins": "67% opposed", "J_meV": -0.34}, {"pair": "Co–Co", "distance_Å": 8.11, "neighbours": 2, "spins": "parallel", "J_meV": 0.02}, {"pair": "Co–Co", "distance_Å": 8.11, "neighbours": 4, "spins": "parallel", "J_meV": 0.01}]}, "ground_state": {"method": "r²SCAN+U", "program": "dft", "energy_above_hull_meV_per_atom": 2, "magnetic_order": "antiferromagnetic"}, "notes_on_the_results": {"notes": ["They are fitted to E = −Σ J e·e over pairs of unit vectors, so a positive J favours parallel spins. There are 4 couplings, out to 8.1 Å, which take in those of longer bonds. The fit misses the energies by 0.00 meV per spin, where those energies span 2.7 meV per spin.", "All of one atom's couplings add up to: Co +1.46 meV. In such a sum each counts as positive where it favours this order. In the model, parallel spins lie 2.7 meV per spin above this order, with the structure held.", "Cooled in UppASD, the model ends in another collinear order, under 0.01 meV per spin below this order. That gain is 0.2% of the cooled state's energy. In that state the Co–Co pairs at 5.74 Å that are parallel in this order have a mean cosine of −1.00, and the Co–Co pairs at 5.74 Å that are opposed in this order have a mean cosine of 0.00. The gain is under twice what the fit misses its own energies by, so it doesn't show which state is really lower.", "In a classical Monte Carlo (UppASD) the cooled state orders at 2.2 K, against 5.6 K in mean field. That state isn't the collinear order that was calculated, but is nearly level with it and has no net moment either, so its temperatures are taken for the crystal's. Couplings that oppose this order cancel 48% of those that favour it. The Monte Carlo's figure is sensitive to errors in that share."]}, "run_times": {"this_property": ["r²SCAN+U single point, 2 runs (20 atoms, 36 k-points, spin-polarised): 27 to 36 s each on 4 vCPUs (Intel Xeon).", "r²SCAN+U single point, 11 runs (40 atoms, spin-polarised): from 12 s (18 k-points) to 54 s (16 k-points) on 16 vCPUs (Intel Xeon), summing to 3.8 min.", "UppASD, classical Heisenberg Monte Carlo temperature scan with the model's ground state and spin waves (2 spins and 18 couplings per cell, supercells of some thousands of spins): 22 s on 16 vCPUs (AMD EPYC).", "Together these used 70 vCPU-minutes."]}}